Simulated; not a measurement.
{"property": "XPS core-level shifts at a defect", "host": "germanium", "formula": "Ge", "space_group": "Fd-3m", "defect": "C on a site of Ge next to an interstitial F", "symbol": "C_Ge–F_i(+1)", "charge": 1, "series": ["Core-level shifts of F in germanium", "Core-level shifts of C in germanium", "Core-level shifts of the host's atoms around a guest on a site of Ge next to an interstitial F in germanium"], "method": "Every value is calculated by DFT, and not measured, in the plane-wave PAW program VASP 6.6.1. The cell has 216 sites, on the measured lattice (at 298 K, doi:10.1107/S0021889875010965), with one mean-value k-point, a cutoff of 410 eV, a finer grid for the density than usual and the PAW files C, F and Ge_GW. The Ge that gets a hole has Ge_d_GW instead, whose d shell is in the valence, both with the hole and without, but not in the relaxation or the table of atoms. The start is the lowest state of this charge in an earlier search of many sites, shapes and spins, in r²SCAN and HSE06. Its relaxation is in the meta-GGA r²SCAN, as a closed shell. That state's bonds, charges and core levels are used to choose at most three atoms, within 5.5 Å of the defect. On that structure, r²SCAN, the screened hybrid HSE06 and the GGA PBEsol give each one's binding energy as the difference of two total energies (ΔSCF), without and with a whole core hole. Its electron leaves the cell, the valence electrons relax, and the atoms and the other core electrons are held. The hole has no spin, and there is no spin–orbit coupling. Such an energy holds a constant of the PAW file, so only its shift is given, from a reference in the same supercell. Our own code aligns each cell with the perfect one by its far atoms' core levels, and takes out the potential of a charged defect's images, as Kumagai and Oba's point charges (Phys. Rev. B 89, 195205) in the crystal's calculated static permittivity. Bader charges are from critic2, with the smooth valence density summed in the whole density's basins, so they can differ from all-electron ones. The warm-ups start from neutral atoms' density, which in a charged cell draws a harmless warning from VASP's mixer (BRMIX).", "definitions": "A positive shift is to a higher binding energy. It's that between two peaks of one sample, with one Fermi level, in the limit of few defects. A defect that moves the Fermi level also moves all the peaks together, which isn't counted. A charged defect's own potential is counted, with no screening by free carriers or by a nearby defect of the other sign. The initial-state part is from the Kohn–Sham core level in the ground state, and the screening part is the rest, which is negative where the electrons screen the hole better than at the reference. The final state is the one that an SCF with a closed shell reached, and there are no satellites, widths or intensities. Few atoms lie beside a dilute defect, so a shift doesn't show that its peak could be seen. A small v is a vacancy.", "lab_check": "This method missed its lab check, whose mark was a mean miss of 25%. On 36 shifts of a host's atom with one or two known bonds changed, r²SCAN's mean miss was 0.63 eV, or 56% of the measured shifts' mean size (59% in HSE06 and 52% in PBEsol). Of the 34 that were measured at 0.3 eV or more, it gave 33 the right sign and 1 almost no shift, but it gave the smaller shift of Si–H in silicon the wrong sign. All are lines of O, C, Si, Ge or As, so no metal's line was checked, and none was measured at a lone defect in a bulk crystal. They are of the same bond at a surface, at an interface or in a film, where its strain, screening and charge differ. Our shift was too large in 13 of the 14 where our defect was charged (mostly O–H), and too small in 15 of the 22 where it was neutral. On 6 shifts between two forms of a guest, mostly in heavily doped or implanted samples, r²SCAN's mean miss was 2.55 eV (89%), with every sign right. Most of that miss is from two shifts in SiO₂ between forms of opposite charge, which it made about 2.5 times too large.", "known_error": "In our tests in r²SCAN, a cell about twice as large moved 35 shifts at 16 charged defects by a mean 0.02 eV (1.5% of their mean size) and at most 0.08, and 12 shifts at 6 neutral ones by a mean 0.04 eV (6%) and at most 0.15, at a deep defect in silicon. A cutoff of 600 eV with harder PAW files for the light elements moved 20 shifts by a mean 0.01 eV (0.7%). Like atoms' core levels in the perfect cells differ by up to 0.04 eV, and mostly by under 0.01, so a shift of under 0.1 eV means little. Searching 61 defects again, with three times the random moves, found a lower state at 7 of their 183 stable charges (4%).", "notes": ["With one k-point, atoms that should be alike beside a deep defect in silicon can differ in their places and shifts, and the most shifted of them is the one given. This host's narrow gap probably gives it the same error."], "lines": [{"line": "F 1s", "atom": "F1", "which": "the defect's own F", "neighbours_in_r²SCAN": "2 Ge at 1.88 to 1.94 Å", "Bader_charge_in_r²SCAN_e": -0.76, "against": "the line of F_i(-1) in the same crystal", "shift_eV": {"r²SCAN": 3.91, "HSE06": 4.02, "PBEsol": 3.57}, "agreement_between_methods": "The three methods agree on the sign. They span 0.45 eV, or 12% of their mean size.", "parts_in_r²SCAN_eV": {"initial_state": 3.49, "screening": 0.42}, "alignment_and_images_included_in_r²SCAN_eV": 0.27, "reference_sites_in_r²SCAN": [{"neighbours": "10 Ge at 2.37 to 2.86 Å", "Bader_charge_e": -0.85}]}, {"line": "C 1s", "atom": "C2", "which": "the defect's own C", "neighbours_in_r²SCAN": "4 Ge at 2.03 to 2.11 Å", "Bader_charge_in_r²SCAN_e": -1.18, "against": "the line of C_Ge(0) in the same crystal", "note": "With the hole in the reference the lowest empty level lies only 0.19 eV in PBEsol above the highest filled one, at this k-point, and the far atoms feel only part of the charge that they do of a hole in the perfect crystal (74% in PBEsol). So some charge may have fallen towards that hole, or another final state may lie close by, and this shift is less sure.", "shift_eV": {"r²SCAN": 0.15, "HSE06": 0.15, "PBEsol": 0.14}, "agreement_between_methods": "The three methods agree on the sign. They span 0.01 eV, or 7% of their mean size.", "parts_in_r²SCAN_eV": {"initial_state": 0.1, "screening": 0.05}, "alignment_and_images_included_in_r²SCAN_eV": 0.16, "reference_sites_in_r²SCAN": [{"neighbours": "4 Ge at 2.10 Å", "Bader_charge_e": -1.15}]}, {"line": "Ge 2p", "atom": "Ge3", "which": "the Ge whose bonds the defect changes most, or one of several such, which is on or near a site of its own, 1.9 Å from the nearest part of the defect", "neighbours_in_r²SCAN": "1 F at 1.88 Å, 1 C at 2.03 Å and 2 Ge at 2.49 Å", "Bader_charge_in_r²SCAN_e": 0.77, "against": "the line of Ge in the perfect crystal", "note": "With the hole the lowest empty level lies only 0.16 eV in PBEsol above the highest filled one, at this k-point, and the far atoms feel only part of the charge that they do of a hole in the perfect crystal (73% in PBEsol). So some charge may have fallen towards that hole, or another final state may lie close by, and this shift is less sure.", "shift_eV": {"r²SCAN": 1.3, "HSE06": 1.38, "PBEsol": 1.11}, "agreement_between_methods": "The three methods agree on the sign. They span 0.27 eV, or 21% of their mean size.", "parts_in_r²SCAN_eV": {"initial_state": 1.06, "screening": 0.24}, "alignment_and_images_included_in_r²SCAN_eV": 0.14, "reference_sites_in_r²SCAN": [{"neighbours": "4 Ge at 2.45 Å", "Bader_charge_e": 0.0}]}], "structure_in_r²SCAN": {"shape": "One F lies between the sites, with 2 Ge at 1.88 to 1.94 Å. One C lies on a 4-fold site of Ge, with 4 Ge at 2.03 to 2.11 Å. Those two atoms are 2.84 Å apart. Of the host's other atoms, these have drawn apart: Ge–Ge from 2.45 to 3.75 Å.", "largest_force_eV_per_Å": 0.04, "triplet_above_the_closed_shell_at_this_structure_and_k_point_eV": 0.69, "references": {"C_Ge(0)": "One C lies on a 4-fold site of Ge, with 4 Ge at 2.10 Å.", "F_i(-1)": "One F lies between the sites, with 10 Ge at 2.37 to 2.86 Å."}, "primitive_cell_Å": ["0.0000 2.8289 -2.8289", "-2.8285 -2.8288 0.0000", "0.0000 2.8289 2.8289"], "supercell_matrix": [[3, 6, 3], [3, 0, 3], [3, 0, -3]], "nearest_image_Å": 17}, "run_times": ["r²SCAN relaxation in VASP, with core levels and a triplet's single point, 3 runs (216 to 217 atoms): 1,327 to 2,688 s each on 16 vCPUs (AMD EPYC).", "r²SCAN relaxation of the perfect cell in VASP, with core levels (216 atoms): 403 s on 16 vCPUs (AMD EPYC).", "r²SCAN single point in VASP, and its Bader charges in critic2, 4 runs (216 to 217 atoms): 897 to 1,284 s each on 16 vCPUs (AMD EPYC).", "r²SCAN single points without a core hole and with each, in VASP, from a semilocal warm-up, 5 runs (216 to 217 atoms): 1,184 to 3,540 s each on 16 vCPUs (AMD EPYC).", "HSE06 single point without a core hole, in VASP, from a semilocal warm-up, 6 runs (216 to 217 atoms): 1,335 to 2,426 s each on 16 vCPUs (AMD EPYC, Intel Xeon).", "HSE06 single point with a core hole, in VASP, from a semilocal warm-up, 6 runs (216 to 217 atoms): 1,688 to 2,404 s each on 16 vCPUs (AMD EPYC).", "PBEsol single points without a core hole and with each, in VASP, from a semilocal warm-up, 5 runs (216 to 217 atoms): 379 to 1,541 s each on 16 vCPUs (AMD EPYC).", "PBEsol single point without a core hole, in VASP, from a semilocal warm-up (216 atoms): 180 s on 16 vCPUs (AMD EPYC)."]}